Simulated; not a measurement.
{"formula": "LiAuF6", "space_group": "R-3", "property": "electric field gradients and quadrupole couplings", "method": {"name": "r²SCAN", "program": "dft", "known_error": "These runs use's own PAW data, which differ from the ground state's."}, "notes": ["The gradients are for atoms at rest. Vzz is the tensor's principal value of largest size. A coupling is the size of eQVzz/h, for the isotope's tabulated quadrupole moment Q (Stone, IAEA, INDC(NDS)-0833, 2021).", "Spin–orbit coupling is left out, which can move the gradients at and beside Au. In our tests it moved some heavy elements' by next to nothing, and Bi's in Bi₂Se₃ by over half.", "The remaining notes are on the crystal's structure and ground state.", "In our tests on compounds of Rh, Ir, Pd, Pt or Au with oxygen or a halogen, the gap in r²SCAN was typically 30 to 50% narrower than HSE06's, which may itself be too wide."], "values": {"sites": {"Li": {"Vzz_1e21_V_per_m2": -0.024, "asymmetry": 0.0, "isotope": "7Li", "quadrupole_coupling_size_MHz": 0.023, "highest_NQR_line_MHz": 0.012}, "Au": {"Vzz_1e21_V_per_m2": 0.115, "asymmetry": 0.0, "Vzz_axis": "along c", "isotope": "197Au", "quadrupole_coupling_size_MHz": 1.52, "highest_NQR_line_MHz": 0.758}, "F": {"Vzz_1e21_V_per_m2": 29.5, "asymmetry": 0.06}}}, "structure": {"cell": {"a": 4.961, "c": 13.644}, "sites": [["Li", "3a", 0, 0, 0], ["Au", "3b", 0, 0, 0.5], ["F", "18f", 0.0125, 0.3615, 0.248]], "relaxed_in": "r²SCAN", "starting_structure": "a calculated one from the Materials Project"}, "ground_state": {"method": "r²SCAN", "program": "dft", "energy_above_hull_meV_per_atom": 0, "magnetic_order": "none"}, "notes_on_the_results": {"notes": ["By Löwdin's projections in the DFT code, Au's d orbitals hold 8.21 electrons, and dxy + dx²−y² − (dxz + dyz)/2 − dz² is +0.01, with z along the axis of Vzz. These counts move charge from anions to cations, so they compare only between sites with like neighbours, and to about 0.03 electron. A positive imbalance makes Vzz more positive, but uneven p orbitals, which aren't counted, often outweigh it.", "The gradient at Au is less sure than the known error says. Those of linear gold(I) were 11 to 38% too small, and those of square-planar gold(III) up to 1.9 mm/s off, most of all where the measured one is near zero."]}, "run_times": {"this_property": ["r²SCAN single point with electric field gradients (8 atoms, 432 k-points): 12 s on 4 vCPUs (Intel Xeon).", "r²SCAN single point (8 atoms, 432 k-points): 14 s on 4 vCPUs (AMD EPYC).", "Together these used 1.7 vCPU-minutes."]}}